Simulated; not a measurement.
{"formula": "Ca2NiB10", "space_group": "Pbam", "property": "plasma frequency and Fermi velocity", "method": {"name": "r²SCAN", "program": "The DFT code and BoltzTraP2 26.3.1", "known_error": "In our tests on 28 metals, its plasma frequencies missed the measured ones by 13% in the median and were mostly too high, most of all in the magnets Fe and FeSn, at 1.7 and 2.6 times the measured."}, "notes": ["BoltzTraP2 interpolated the bands from 2445 irreducible k-points. The sums over the Fermi surface are at 300 K, without spin–orbit coupling. The plasma frequency is Drude's, unscreened. All electrons are taken to have one mean free path λ, which isn't calculated. Correlations that make electrons heavier are left out."], "caution": "Some of these results are doubtful; see the notes after them.", "values": {"plasma_frequency_eV": 1.45, "rms_fermi_velocity_1e5_m_per_s": 3.62, "resistivity_times_mean_free_path_1e-16_ohm_m2": 88.7, "lowest_plasma_frequency_eV": 1.11, "highest_plasma_frequency_eV": 1.76, "resistivity_times_mean_free_path_along_best_axis_1e-16_ohm_m2": 62.1, "resistivity_times_mean_free_path_along_worst_axis_1e-16_ohm_m2": 137}, "structure": {"cell": {"a": 5.584, "b": 11.112, "c": 4.176}, "sites": [["Ca", "4g", 0.1911, 0.3642, 0], ["Ni", "2b", 0, 0, 0.5], ["B", "4h", 0.0251, 0.186, 0.5], ["B", "4h", 0.1275, 0.5417, 0.5], ["B", "4h", 0.1668, 0.6984, 0.5], ["B", "8i", 0.1961, 0.1125, 0.2022]], "relaxed_in": "r²SCAN", "starting_structure": "a calculated one from the Alexandria database"}, "ground_state": {"method": "r²SCAN", "program": "dft", "energy_above_hull_meV_per_atom": 7, "magnetic_order": "none"}, "notes_on_the_results": {"notes": ["The plasma frequency is 1.76 eV along c, 1.42 along b and 1.11 along a, with a root mean square of 1.45. On their own k-mesh, these sums have 0.062 states per eV and atom at the Fermi level.", "The resistivity times λ is 62.1 × 10⁻¹⁶ Ω m² along c, 95.8 along b and 137 along a, with a harmonic mean of 88.7.", "In this method it has few carriers, whose number rests on a slight overlap of the bands, so these figures are only rough."]}, "run_times": {"this_property": ["r²SCAN single point with band energies, 10 runs (26 atoms, 180 k-points): from 12 s (bands at 64 k-points) to 55 s (bands at 1,222 k-points) on 16 vCPUs (AMD EPYC), summing to 4.4 min.", "BoltzTraP2, band interpolation and Boltzmann transport, 5 runs (26 atoms): from 3 s (4 bands, 64 irreducible k-points) to 34 s (5 bands, 2,445 irreducible k-points) on 4 vCPUs (AMD EPYC), summing to 49 s.", "Together these used 73 vCPU-minutes."]}}